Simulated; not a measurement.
{"material": "amorphous SiO₂/largely crystalline HfO₂ with an oxide layer of 75% Mg and 25% Ge", "family": "dipole layers between amorphous silica and largely crystalline hafnia", "design": {"dopant": "Ge", "codopant": "Mg", "share": 75}, "added_cations_1e14_per_cm2": {"Ge": 1.81, "Mg": 5.44}, "method": "Learned potentials made this structure. NEP89 quenched the two films, and PET-MAD relaxed them, and then, with every mass set to 25 u, melted the middle of the stack at 5000 K, held it at 3200 K for 4.5 ps, cooled it to 1400 K in 9 ps and then to 100 K, and relaxed it. r²SCAN at 500 eV (PAW, Γ point, dipole correction) then relaxed it for up to 12 steps, towards 0.12 eV/Å. Atoms tagged 0 stayed where the potentials put them, and those tagged 2 moved as one body. The undoped stacks' and crystalline oxides' values were calculated beforehand in the DFT code, with the same PAW files. A threshold shift is the vacuum step of a blank, which is the same stack with a layer of HfO₂, less this stack's.", "check_against_measurements": "This method missed its check: for six elements, differences between mean shifts were 0.32 V off, where 0.25 was allowed and predicting no change gives 0.44. That supports a large change's direction, and not its size. The other quantities are unchecked. No measured shift was compared for Ge.", "limits": "There is no silicon channel, gate metal or fixed charge, and the layer was put at the interface by hand. The potentials have no explicit long-range electrostatics. PET-MAD's energies favour large dipoles more than r²SCAN's do, so it probably exaggerates differences between layers. The slab's free faces can set its gap. The melt's height is fixed by an assumed volume for each oxide, which the added thickness mostly repeats.", "note": "This is one small glass. Its step scatters from glass to glass by 0.6 to 1.2 V, depending on the layer, so only the mean of many is a prediction. A state's shares are as the DFT code divides it among the atoms, and another division would give other shares.", "zero_of_the_shifts": "The blank only adds HfO₂ to HfO₂, which should shift nothing, yet its vacuum step lies 0.26 ± 0.05 V from that of the stack with no layer, for an unknown cause. So the zero of these shifts is unsure by about that much, and those from the blank were mostly more negative than the measured ones.", "threshold_shift_of_all_cells_V": {"mean": -0.305, "standard_error": 0.086, "cells": 127, "mean_from_the_stack_with_no_layer": -0.042}, "r2SCAN": {"vacuum_step_hafnia_less_silica_eV": -1.257, "slab_gap_eV": 4.133, "highest_filled_state_shares": {"Si": 0.01, "O": 0.96, "Hf": 0.0, "Ge": 0.02, "Mg": 0.01}, "lowest_empty_state_shares": {"Si": 0.0, "O": 0.41, "Hf": 0.58, "Ge": 0.0, "Mg": 0.0}, "threshold_shift_V": -0.161, "largest_force_left_eV_per_angstrom": 0.107, "dopants": {"Ge": {"effective_coordination_number": 3.88, "oxygen_bond_angstrom": 1.759, "share_of_its_oxygens_on_Si": 0.38, "share_of_its_oxygens_on_Hf": 0.38}, "Mg": {"effective_coordination_number": 4.64, "oxygen_bond_angstrom": 2.088, "share_of_its_oxygens_on_Si": 0.43, "share_of_its_oxygens_on_Hf": 0.57}}, "Si_O_Si_bridges": 41, "oxygens_on_one_Si": 14, "O_O_bonds": 0}, "structure_from_the_learned_potentials": {"cell_angstrom": [10.5, 10.5, 28.0], "elements": "Si O O Si Si Si Si O O Si Si O Si O O O O O O Si O O Si O O O O Si O Si O Si O O O O O O Si O O O Si O Si O Si Si O Si O Si Si O O Si O O O O O O O Si O Si O O O O O O O O O Hf Hf Hf O O O Hf O Hf O Hf O Hf Hf Hf O O O Hf O O Hf Hf O O Hf Hf O O O Hf O O Hf O O Hf O O O O O Hf Hf O O Hf O O Hf O O Hf Hf O O O O O O O O O O O Hf O O O Ge Ge Mg O Mg O O O O Mg Mg Mg O O Mg O O O", "tags": "000110000011010101110110011001011111011101001111100011011110010010101010121212222212222122112112112121211122111211212122112212222111211211211122111111111111111111", "positions_angstrom": [[0.76, 0.581, 5.754], [4.452, 4.374, 7.92], [8.65, 3.185, 6.643], [1.561, 3.684, 14.571], [10.154, 4.75, 10.34], [4.683, 7.5, 6.454], [5.706, 1.906, 5.847], [0.191, 9.733, 6.461], [2.17, 0.05, 5.102], [8.631, 1.666, 6.054], [6.083, 8.514, 9.923], [4.64, 7.581, 10.27], [9.533, 9.768, 7.603], [8.84, 6.236, 13.465], [4.379, 6.017, 5.841], [0.849, 3.802, 10.947], [1.183, 1.844, 6.679], [1.424, 0.274, 10.31], [8.888, 4.542, 11.332], [6.177, 1.586, 14.02], [5.341, 3.475, 5.582], [5.619, 9.872, 9.044], [8.171, 4.996, 12.704], [3.704, 10.429, 7.357], [3.813, 7.754, 7.809], [3.698, 10.069, 11.554], [0.183, 6.273, 10.405], [9.352, 4.511, 7.247], [2.787, 3.875, 5.943], [2.299, 3.481, 11.634], [4.206, 8.718, 5.463], [9.236, 3.543, 15.035], [9.974, 9.834, 9.135], [4.229, 5.77, 13.736], [0.11, 3.469, 17.69], [5.108, 0.445, 13.579], [7.197, 1.58, 5.304], [4.0, 8.436, 13.601], [3.245, 4.329, 9.04], [6.587, 5.284, 12.462], [8.646, 0.603, 7.296], [3.485, 4.006, 10.618], [1.56, 3.396, 6.891], [2.054, 3.38, 8.436], [3.338, 7.347, 9.261], [0.045, 3.277, 14.012], [1.156, 7.414, 11.068], [2.887, 0.717, 10.766], [2.073, 8.105, 9.871], [7.62, 7.162, 7.602], [9.89, 1.242, 5.061], [4.726, 0.668, 8.387], [3.88, 9.969, 13.191], [2.582, 1.92, 11.775], [8.622, 8.436, 7.599], [10.496, 10.07, 10.641], [6.954, 7.334, 9.108], [3.846, 1.305, 9.568], [1.596, 5.158, 15.3], [9.582, 4.357, 8.843], [0.354, 4.46, 6.612], [0.2, 8.661, 11.47], [4.675, 0.869, 5.127], [4.265, 4.461, 6.296], [9.455, 0.342, 11.588], [3.661, 10.243, 5.732], [2.764, 5.854, 9.132], [8.454, 5.859, 7.018], [2.141, 6.879, 12.221], [5.608, 1.663, 7.464], [6.73, 8.847, 11.325], [6.298, 7.531, 6.715], [10.059, 8.63, 19.178], [6.538, 1.651, 22.937], [4.761, 8.643, 19.343], [5.1, 1.65, 21.411], [6.021, 1.516, 17.503], [10.356, 5.146, 21.407], [6.212, 10.399, 21.124], [8.983, 5.144, 22.875], [3.686, 6.906, 20.932], [10.35, 1.65, 21.408], [9.119, 2.223, 15.953], [5.098, 8.652, 21.417], [3.684, 10.403, 20.929], [7.685, 10.399, 22.509], [8.944, 3.39, 20.924], [3.427, 6.823, 18.755], [7.688, 6.898, 22.509], [7.689, 3.395, 22.507], [7.627, 0.973, 13.5], [1.905, 6.969, 17.375], [3.727, 8.655, 22.889], [0.681, 5.359, 17.178], [7.67, 4.969, 18.516], [8.938, 6.9, 20.924], [3.417, 10.478, 18.829], [8.696, 10.381, 18.813], [1.286, 8.65, 22.936], [10.108, 5.365, 19.221], [2.435, 6.9, 22.514], [8.942, 3.448, 18.847], [6.221, 3.398, 21.116], [10.109, 1.51, 19.222], [10.292, 0.272, 14.456], [3.716, 3.448, 18.799], [0.972, 3.398, 21.116], [6.544, 5.146, 22.937], [0.704, 1.603, 17.183], [5.133, 3.39, 17.383], [4.758, 5.206, 19.316], [2.437, 3.398, 22.51], [1.798, 2.559, 15.707], [8.112, 8.717, 14.667], [0.964, 6.9, 21.123], [2.255, 8.86, 18.855], [0.962, 10.401, 21.123], [8.631, 6.876, 18.778], [2.433, 10.401, 22.513], [8.979, 8.65, 22.879], [7.309, 10.235, 17.264], [6.031, 8.636, 17.767], [3.728, 1.65, 22.885], [3.694, 3.396, 20.928], [8.329, 6.868, 15.319], [6.213, 6.901, 21.125], [1.292, 5.147, 22.936], [10.349, 8.651, 21.409], [5.104, 5.147, 21.412], [9.846, 7.087, 17.034], [6.604, 5.471, 15.298], [7.313, 7.144, 17.14], [8.935, 10.401, 20.922], [2.38, 4.852, 18.371], [1.175, 8.262, 15.174], [6.539, 8.649, 22.939], [2.366, 1.716, 18.443], [1.804, 10.344, 16.57], [1.286, 1.653, 22.938], [7.636, 1.857, 18.678], [0.808, 8.659, 17.432], [4.824, 1.596, 19.31], [3.732, 5.149, 22.881], [8.978, 1.645, 22.882], [5.655, 4.825, 13.921], [1.283, 9.974, 14.82], [6.03, 5.329, 17.311], [6.402, 1.572, 15.609], [4.252, 7.071, 12.234], [2.369, 3.926, 13.185], [4.764, 10.332, 17.362], [5.526, 3.059, 13.691], [2.51, 0.11, 13.805], [9.557, 1.541, 13.095], [8.493, 0.128, 15.524], [2.488, 6.848, 14.266], [9.914, 10.353, 17.192], [8.196, 3.689, 13.765], [7.908, 9.604, 12.658], [9.402, 4.922, 15.866], [7.498, 8.607, 19.201], [4.759, 7.019, 17.334]]}, "structure_after_r2SCAN": {"cell_angstrom": [10.5, 10.5, 28.0], "elements": "Si O O Si Si Si Si O O Si Si O Si O O O O O O Si O O Si O O O O Si O Si O Si O O O O O O Si O O O Si O Si O Si Si O Si O Si Si O O Si O O O O O O O Si O Si O O O O O O O O O Hf Hf Hf O O O Hf O Hf O Hf O Hf Hf Hf O O O Hf O O Hf Hf O O Hf Hf O O O Hf O O Hf O O Hf O O O O O Hf Hf O O Hf O O Hf O O Hf Hf O O O O O O O O O O O Hf O O O Ge Ge Mg O Mg O O O O Mg Mg Mg O O Mg O O O", "tags": "000110000011010101110110011001011111011101001111100011011110010010101010121212222212222122112112112121211122111211212122112212222111211211211122111111111111111111", "positions_angstrom": [[0.76, 0.581, 5.754], [4.452, 4.374, 7.92], [8.65, 3.185, 6.643], [1.395, 4.062, 14.407], [10.124, 4.859, 10.302], [4.683, 7.5, 6.454], [5.706, 1.906, 5.847], [0.191, 9.733, 6.461], [2.17, 0.05, 5.102], [8.631, 1.666, 6.054], [6.056, 8.534, 9.887], [4.592, 7.656, 10.248], [9.533, 9.768, 7.603], [8.683, 6.57, 13.205], [4.379, 6.017, 5.841], [0.789, 3.885, 10.913], [1.183, 1.844, 6.679], [1.412, 0.35, 10.206], [8.809, 4.707, 11.228], [6.13, 1.938, 13.721], [5.341, 3.475, 5.582], [5.617, 9.882, 9.004], [8.01, 5.311, 12.487], [3.704, 10.429, 7.357], [3.813, 7.754, 7.809], [3.598, 10.166, 11.583], [0.161, 6.379, 10.375], [9.352, 4.511, 7.247], [2.787, 3.875, 5.943], [2.256, 3.577, 11.575], [4.206, 8.718, 5.463], [9.049, 3.934, 14.807], [9.956, 9.845, 9.121], [4.084, 5.986, 13.586], [-0.133, 3.911, 17.473], [5.195, 0.635, 13.415], [7.197, 1.58, 5.304], [3.951, 8.691, 13.685], [3.235, 4.358, 9.017], [6.441, 5.602, 12.196], [8.646, 0.603, 7.296], [3.472, 4.044, 10.588], [1.56, 3.396, 6.891], [2.054, 3.38, 8.436], [3.296, 7.374, 9.244], [-0.124, 3.701, 13.811], [1.109, 7.552, 11.02], [2.846, 0.807, 10.727], [2.024, 8.17, 9.787], [7.62, 7.162, 7.602], [9.89, 1.242, 5.061], [4.726, 0.668, 8.387], [3.889, 10.211, 13.204], [2.476, 2.007, 11.718], [8.622, 8.436, 7.599], [10.483, 10.186, 10.586], [6.936, 7.343, 9.105], [3.86, 1.338, 9.561], [1.402, 5.551, 15.08], [9.582, 4.357, 8.843], [0.354, 4.46, 6.612], [0.163, 8.801, 11.436], [4.675, 0.869, 5.127], [4.265, 4.461, 6.296], [9.451, 0.529, 11.474], [3.661, 10.243, 5.732], [2.726, 5.878, 9.112], [8.454, 5.859, 7.018], [2.111, 7.113, 12.184], [5.608, 1.663, 7.464], [6.673, 8.927, 11.285], [6.298, 7.531, 6.715], [9.676, 9.068, 18.838], [6.152, 2.113, 22.547], [4.42, 9.108, 18.927], [4.714, 2.112, 21.021], [5.672, 1.976, 17.116], [9.97, 5.607, 21.017], [5.826, 10.861, 20.734], [8.597, 5.606, 22.485], [3.3, 7.367, 20.542], [9.964, 2.111, 21.018], [8.962, 2.639, 15.766], [4.712, 9.113, 21.027], [3.298, 10.865, 20.539], [7.3, 10.86, 22.119], [8.559, 3.852, 20.534], [3.121, 7.276, 18.398], [7.302, 7.36, 22.119], [7.303, 3.857, 22.117], [7.612, 1.329, 13.282], [1.593, 7.408, 17.059], [3.341, 9.117, 22.499], [0.381, 5.793, 16.928], [7.325, 5.424, 18.136], [8.552, 7.362, 20.535], [3.044, 10.921, 18.399], [8.317, 10.823, 18.433], [0.9, 9.112, 22.546], [9.738, 5.839, 18.854], [2.05, 7.362, 22.124], [8.588, 3.895, 18.456], [5.835, 3.86, 20.726], [9.721, 1.941, 18.846], [10.316, 0.82, 14.303], [3.351, 3.875, 18.424], [0.586, 3.859, 20.726], [6.158, 5.608, 22.547], [0.353, 2.041, 16.913], [4.748, 3.822, 16.982], [4.443, 5.652, 18.925], [2.051, 3.859, 22.12], [1.604, 2.964, 15.557], [8.039, 9.107, 14.383], [0.579, 7.361, 20.733], [1.912, 9.265, 18.615], [0.577, 10.863, 20.733], [8.253, 7.332, 18.411], [2.047, 10.863, 22.123], [8.593, 9.112, 22.49], [6.981, 10.68, 16.854], [5.677, 9.093, 17.34], [3.342, 2.112, 22.495], [3.308, 3.858, 20.538], [8.114, 7.248, 15.035], [5.827, 7.362, 20.736], [0.906, 5.609, 22.546], [9.964, 9.112, 21.019], [4.718, 5.609, 21.022], [9.534, 7.529, 16.704], [6.434, 5.757, 15.007], [6.977, 7.598, 16.742], [8.549, 10.862, 20.532], [2.05, 5.331, 18.113], [1.025, 8.738, 14.96], [6.153, 9.111, 22.549], [2.007, 2.196, 18.218], [1.594, 10.785, 16.496], [0.9, 2.115, 22.548], [7.274, 2.309, 18.298], [0.491, 9.082, 17.188], [4.476, 2.03, 18.915], [3.346, 5.61, 22.491], [8.592, 2.106, 22.492], [5.515, 5.049, 13.642], [1.247, 10.436, 14.687], [5.674, 5.754, 16.944], [6.292, 2.179, 15.292], [4.186, 7.385, 12.22], [2.314, 4.09, 13.09], [4.43, 10.8, 16.937], [5.397, 3.31, 13.198], [2.653, 0.509, 13.898], [9.516, 1.906, 12.831], [8.349, 0.512, 15.223], [2.398, 7.212, 14.226], [9.611, 10.739, 16.861], [7.989, 4.032, 13.576], [7.852, 9.89, 12.47], [9.176, 5.319, 15.627], [7.116, 9.063, 18.805], [4.409, 7.467, 16.921]]}, "run_times": ["melt and quench of 2 cells with the learned potential PET-MAD, 64 runs (162 atoms): 1,965 to 5,062 s each on 4 vCPUs (AMD EPYC, Intel Xeon).", "r²SCAN relaxation, 128 runs (162 atoms): 95 to 1,274 s each on 16 vCPUs (AMD EPYC, Intel Xeon).", "HSE06 single point, 3 runs (162 atoms): 422 to 584 s each on 16 vCPUs (AMD EPYC)."]}